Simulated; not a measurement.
{"material": "amorphous Si₅₅B₄₅ oxynitride with 55% N", "family": "silicate glasses and oxynitrides", "design": {"base": "Si", "second": "B", "second_percent": 45, "third": null, "third_percent": 0, "fourth": null, "fourth_percent": 0, "nitrogen": 55}, "nominal_atomic_percent": {"B": 18.81, "N": 32.01, "O": 26.19, "Si": 22.99}, "method": "One cell of this glass, which learned potentials quenched from the melt and DFT then relaxed. One cell's values scatter about the glass's. Springs kept the hot anions from pairing. So fast a quench leaves more disorder than a real glass has, and the composition may really crystallise or unmix. VASP then calculated the cells in r²SCAN+rVV10 at one k-point, without spin. A cell counts as relaxed if no force is over 0.15 eV/Å. A learned potential proposes how the ions follow a strain or a field, and directions in which it slides are pinned. That can leave one cell's modulus a fifth too high. The moduli are Voigt's averages, an upper bound. Neighbours are counted within 1.32 times the cation's usual distance to its three nearest anions, and their means are over the cations. The mean bond length averages each kind of bond's median. The formation energy is from the elements' crystals and molecules, whose runs had their own cutoff and k-meshes, with no correction. The electrons' responses are plain r²SCAN's. The spectrum is of independent electrons on a finer mesh, with the empty bands raised by HSE06's shift. Tauc's line is fitted where α is 30,000 to 200,000 per cm, and no gap is given where it ends well below the cells' lowest transitions. The index is at 633 nm, from ε∞ in a finite field, with that spectrum's dispersion.", "check_against_measurements": {"summary": "Against measurements on dense films and bulk glasses of oxides and oxynitrides, this method's mean error, and its root-mean-square error in a change, were: density 1% low and 5% (45 cases); Young's modulus 18% low and 21% (29 cases); index 1% high and 3% (34 cases); dielectric constant κ 3% low and 37% (76 cases); Tauc gap 13% low and 23% (31 cases, and 1 with no value). Over amorphous materials of all sorts, they were 1% high and 2% for 50 bond lengths, and 1% high and 13% for 53 coordination numbers. No formation energy or thermal conductivity was compared.", "properties": {"density": {"bar": "met", "least_change_taken_as_resolved": "12%"}, "Young's modulus": {"bar": "missed, with an error in a change of 21% (23% among films), against a bar of 11% and 64% for predicting no change", "least_change_taken_as_resolved": "26%"}, "refractive index": {"bar": "missed, with an error in a change of 4.1% among films, against a bar of 3.5% and 19% for predicting no change", "least_change_taken_as_resolved": "7%"}, "dielectric constant κ": {"bar": "missed, with an error in a change of 37% (45% among films), against a bar of 15% and 90% for predicting no change", "least_change_taken_as_resolved": "57%"}, "Tauc gap": {"bar": "missed, with an error in a change of 23%, against a bar of 9% and 39% for predicting no change", "least_change_taken_as_resolved": "26%"}, "mean bond length": {"bar": "missed, with an error in a change of 2.7% among films, against a bar of 2% and 22% for predicting no change", "least_change_taken_as_resolved": "4%"}, "mean coordination number": {"bar": "missed, with an error in a change of 13% (15% among films), against a bar of 10% and 69% for predicting no change", "least_change_taken_as_resolved": "17%"}}}, "caution": "Some of these results are doubtful; see the notes after them.", "atoms_in_the_cell": {"B": 20, "N": 34, "O": 27, "Si": 24}, "density_g_per_cm3": 2.463, "youngs_modulus_gpa": 140.083, "mean_coordination": 3.477, "mean_bond_length_angstrom": 1.592, "formation_energy_ev_per_atom": -1.707, "bulk_modulus_gpa": 97.834, "shear_modulus_gpa": 55.528, "failures": [], "structure_from_the_learned_potential": {"cubic_cell_side_angstrom": 10.671, "positions_angstrom": {"B": [[2.747, 4.284, 4.23], [2.598, 10.037, 10.333], [6.22, 8.391, 4.821], [1.617, 6.308, 4.724], [2.537, 9.932, 3.353], [5.204, 2.033, 6.913], [3.899, 4.725, 10.609], [2.689, 2.685, 10.133], [4.839, 9.869, 9.394], [2.851, 7.928, 0.202], [6.407, 7.993, 9.55], [0.313, 0.361, 10.294], [0.078, 1.94, 3.367], [3.955, 3.703, 8.226], [8.526, 8.656, 4.037], [0.571, 6.751, 0.419], [2.991, 3.508, 1.833], [6.61, 5.525, 5.501], [2.809, 9.48, 8.4], [2.161, 6.714, 2.397]], "N": [[1.113, 6.285, 3.297], [8.374, 10.077, 3.913], [6.165, 10.138, 1.783], [3.517, 3.746, 9.619], [1.691, 9.42, 4.14], [4.761, 5.787, 10.292], [10.466, 10.272, 9.13], [10.419, 1.438, 4.673], [1.525, 0.04, 0.292], [5.955, 7.29, 8.389], [4.017, 10.508, 10.438], [4.484, 4.928, 7.611], [2.631, 2.458, 0.902], [2.033, 10.534, 7.653], [2.845, 3.476, 3.248], [6.912, 7.276, 0.109], [10.297, 9.734, 6.077], [10.003, 3.904, 5.675], [3.276, 10.571, 2.361], [4.249, 9.448, 8.156], [8.029, 1.172, 5.857], [8.601, 9.252, 0.205], [8.254, 1.335, 2.068], [9.955, 6.887, 1.187], [6.163, 9.413, 9.74], [9.825, 8.026, 3.942], [3.961, 2.415, 7.538], [5.331, 5.731, 4.958], [4.212, 8.15, 0.877], [1.898, 7.127, 0.989], [7.716, 5.379, 6.132], [2.609, 5.279, 5.209], [2.385, 8.745, 9.649], [9.349, 4.546, 8.432]], "O": [[7.802, 0.715, 10.232], [3.379, 6.734, 3.032], [1.233, 7.301, 5.546], [6.09, 8.795, 6.113], [7.783, 3.331, 4.147], [9.169, 5.444, 3.438], [8.365, 3.262, 10.666], [3.499, 4.64, 1.246], [10.309, 3.192, 3.014], [5.794, 2.752, 5.898], [5.863, 0.954, 7.441], [7.863, 2.337, 8.26], [0.602, 6.224, 9.812], [8.092, 10.262, 8.001], [5.781, 6.254, 2.27], [9.014, 7.204, 9.33], [1.691, 2.447, 6.447], [3.909, 7.305, 6.573], [1.969, 1.989, 9.189], [10.177, 6.364, 7.143], [0.9, 1.212, 2.597], [6.228, 1.172, 3.873], [10.351, 1.401, 7.298], [5.11, 8.249, 4.025], [6.741, 4.586, 9.018], [10.217, 1.386, 0.125], [7.397, 7.916, 4.284]], "Si": [[7.258, 0.353, 2.904], [6.976, 2.157, 4.919], [9.287, 3.95, 4.051], [0.1, 2.396, 6.045], [8.709, 1.798, 0.611], [2.454, 1.612, 7.657], [4.491, 9.829, 1.34], [5.559, 5.655, 8.778], [8.075, 3.681, 9.12], [8.63, 7.535, 0.205], [0.279, 10.53, 7.49], [10.129, 6.665, 2.945], [0.451, 8.649, 4.948], [7.496, 1.002, 7.431], [9.244, 5.031, 6.742], [4.897, 6.703, 3.535], [10.033, 6.093, 8.752], [7.084, 10.029, 0.381], [2.093, 0.999, 1.572], [8.84, 10.163, 9.435], [5.049, 8.254, 7.254], [9.289, 0.229, 5.118], [5.399, 6.857, 0.803], [4.021, 5.728, 6.163]]}}, "structure_relaxed_by_dft": {"cubic_cell_side_angstrom": 10.663, "positions_angstrom": {"B": [[2.745, 4.253, 4.238], [2.589, 10.04, 10.312], [6.234, 8.388, 4.803], [1.619, 6.296, 4.714], [2.567, 9.943, 3.392], [5.188, 2.033, 6.92], [3.89, 4.727, 10.616], [2.675, 2.688, 10.141], [4.832, 9.855, 9.38], [2.867, 7.893, 0.183], [6.426, 7.993, 9.516], [0.321, 0.356, 10.288], [0.053, 1.934, 3.357], [3.938, 3.707, 8.237], [8.537, 8.653, 4.028], [0.589, 6.732, 0.415], [3.0, 3.491, 1.854], [6.605, 5.517, 5.482], [2.796, 9.445, 8.372], [2.178, 6.678, 2.388]], "N": [[1.125, 6.262, 3.288], [8.362, 10.072, 3.91], [6.161, 10.135, 1.781], [3.503, 3.749, 9.63], [1.737, 9.453, 4.215], [4.74, 5.8, 10.285], [10.464, 10.27, 9.121], [10.404, 1.449, 4.672], [1.525, 0.031, 0.296], [5.969, 7.283, 8.363], [4.01, 10.493, 10.431], [4.467, 4.925, 7.613], [2.623, 2.451, 0.917], [2.035, 10.537, 7.65], [2.839, 3.422, 3.267], [6.917, 7.267, 0.095], [10.284, 9.729, 6.077], [9.983, 3.917, 5.666], [3.271, 10.573, 2.37], [4.241, 9.422, 8.142], [8.009, 1.18, 5.851], [8.598, 9.244, 0.199], [8.248, 1.347, 2.076], [9.964, 6.882, 1.184], [6.154, 9.4, 9.727], [9.844, 8.043, 3.925], [3.954, 2.416, 7.553], [5.322, 5.712, 4.941], [4.217, 8.147, 0.887], [1.914, 7.094, 0.981], [7.697, 5.401, 6.146], [2.599, 5.259, 5.209], [2.362, 8.733, 9.633], [9.326, 4.558, 8.426]], "O": [[7.791, 0.712, 10.237], [3.39, 6.718, 3.033], [1.237, 7.297, 5.528], [6.09, 8.797, 6.092], [7.759, 3.343, 4.144], [9.15, 5.463, 3.439], [8.365, 3.263, 10.662], [3.516, 4.628, 1.273], [10.288, 3.2, 3.013], [5.778, 2.755, 5.902], [5.851, 0.952, 7.447], [7.851, 2.344, 8.252], [0.614, 6.19, 9.802], [8.089, 10.264, 7.997], [5.804, 6.238, 2.263], [9.038, 7.219, 9.313], [1.68, 2.465, 6.463], [3.91, 7.292, 6.557], [1.94, 2.006, 9.19], [10.184, 6.362, 7.131], [0.847, 1.185, 2.572], [6.211, 1.183, 3.862], [10.326, 1.41, 7.284], [5.131, 8.24, 3.994], [6.717, 4.572, 9.035], [10.205, 1.384, 0.113], [7.415, 7.905, 4.281]], "Si": [[7.247, 0.359, 2.897], [6.954, 2.166, 4.916], [9.264, 3.965, 4.047], [0.097, 2.41, 6.039], [8.703, 1.796, 0.61], [2.446, 1.613, 7.665], [4.484, 9.829, 1.339], [5.552, 5.657, 8.773], [8.064, 3.683, 9.119], [8.636, 7.527, 0.201], [0.276, 10.534, 7.486], [10.139, 6.664, 2.944], [0.468, 8.658, 4.947], [7.483, 1.006, 7.428], [9.227, 5.042, 6.735], [4.906, 6.687, 3.523], [10.04, 6.089, 8.738], [7.073, 10.011, 0.377], [2.073, 0.993, 1.585], [8.843, 10.159, 9.427], [5.051, 8.247, 7.234], [9.277, 0.235, 5.122], [5.405, 6.854, 0.803], [4.013, 5.713, 6.154]]}}, "notes_on_the_results": {"known_limit": "Over the 6 cells of amorphous Si₅₅B₄₅ oxynitride with 55% N, 16 of the 115 B atoms have only two neighbours. The learned potential's fast quench often leaves such atoms, so boron's coordination here, and the properties that depend on it, needn't be a real glass's."}, "run_times": ["melt and quench on the learned potential PET-MAD-S 1.6 (with VASP's single points, to correct its pressure), 6 runs (98 to 105 atoms): 2,817 to 6,880 s each on 4 vCPUs (AMD EPYC, Intel Xeon).", "r²SCAN+rVV10 relaxation in VASP, 6 runs (98 to 105 atoms): 265 to 497 s each on 16 vCPUs (AMD EPYC).", "r²SCAN response to a field in VASP, 4 runs (98 to 103 atoms): 1,082 to 2,318 s each on 16 vCPUs (AMD EPYC).", "r²SCAN+rVV10 force constants in VASP, 4 runs (98 to 103 atoms): 363 to 1,189 s each on 16 vCPUs (AMD EPYC).", "r²SCAN+rVV10 elastic constants in VASP, 6 runs (98 to 105 atoms): 460 to 889 s each on 16 vCPUs (AMD EPYC, Intel Xeon).", "HSE06 levels in VASP, 4 runs (98 to 103 atoms): 104 to 277 s each on 16 vCPUs (AMD EPYC).", "r²SCAN optical spectrum in VASP, 4 runs (98 to 103 atoms): 416 to 762 s each on 16 vCPUs (AMD EPYC, Intel Xeon)."]}